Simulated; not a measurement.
{"formula": "Ca2RuCu3Ge4", "space_group": "P-4m2", "property": "relaxed structure and formation energy", "method": {"name": "r²SCAN", "program": "dft", "known_error": "On alloys and other crystals with few anions or none in our tests, it missed measured formation enthalpies by 0.05 eV per atom and volumes by 1.5% on average. Its competing phases and elements may have used any of our builds. Put on one zero, their energies agreed within 0.13 meV per atom in nine of ten, but about one magnetic run in fifty ended in another state."}, "notes": ["A learned potential took the relaxation's first steps, and DFT finished it. No distortion of lower symmetry was looked for, except any that an order of spins or orbitals brings, so the crystal may be unstable against one.", "The hull is built from a list of measured and predicted phases of these elements, in the same method. Most of those were relaxed by a learned potential and then loosely by DFT, which in a few left the potential's cell as it was.", "In our tests the cohesive energies of 22 transition metals missed by 0.4 eV per atom on average, and a compound carries its elements' errors in proportion.", "The states at the Fermi level are averaged over about 0.1 eV.", "A label such as Cu1 counts that element's sites, in the structure's order.", "The formation energy is relative to fcc Ca, hcp Ru, fcc Cu and diamond Ge.", "Our list of phases has no other structure of this formula, so none was compared."], "structure": {"cell": {"a": 4.097, "c": 10.312}, "sites": [["Ca", "2g", 0, 0.5, 0.2544], ["Ru", "1a", 0, 0, 0], ["Cu", "1b", 0.5, 0.5, 0], ["Cu", "2g", 0, 0.5, 0.6348], ["Ge", "1c", 0.5, 0.5, 0.5], ["Ge", "1d", 0, 0, 0.5], ["Ge", "2g", 0, 0.5, 0.8687]], "relaxed_in": "r²SCAN", "before_relaxation": {"source": "a calculated one from the Alexandria database", "space_group": "P-4m2", "cell": {"a": 4.151, "c": 10.358}, "sites": [["Ca", "2g", 0, 0.5, 0.2541], ["Ru", "1a", 0, 0, 0], ["Cu", "1b", 0.5, 0.5, 0], ["Cu", "2g", 0, 0.5, 0.635], ["Ge", "1c", 0.5, 0.5, 0.5], ["Ge", "1d", 0, 0, 0.5], ["Ge", "2g", 0, 0.5, 0.8688]]}}, "values": {"formation_energy_eV_per_atom": -0.392, "energy_above_hull_meV_per_atom": 59, "cohesive_energy_eV_per_atom": 4.16, "band_gap_eV": 0.0, "states_at_fermi_level_per_eV_per_atom": 0.49, "unenhanced_sommerfeld_coefficient_mJ_per_K2_per_mol_of_atoms": 1.16, "density_g_per_cm3": 6.36, "volume_Å3_per_atom": 17.31, "magnetic_order": "none", "dimensions_of_bonding": 3, "is_polar": false, "nearest_neighbours_Å": {"Cu–Ge": 2.41, "Ru–Ge": 2.46, "Ca–Cu": 3.11}, "neighbours": {"Ca": "6 Cu (4 at 3.11 and 2 at 3.33 Å), 8 Ge (4 at 3.16 and 4 at 3.26 Å) and 2 Ru at 3.33 Å", "Ru": "4 Ge at 2.46 Å, 4 Cu at 2.90 Å and 4 Ca at 3.33 Å", "Cu1": "4 Ge at 2.46 Å, 4 Ru at 2.90 Å and 4 Ca at 3.33 Å", "Cu2": "5 Ge (1 at 2.41 and 4 at 2.48 Å) and 4 Ca at 3.11 Å", "Ge1 and Ge2": "4 Cu at 2.48 Å, 4 Ge at 2.90 Å and 4 Ca at 3.26 Å [distorted cuboctahedron]", "Ge3": "3 Cu (1 at 2.41 and 2 at 2.46 Å), 2 Ru at 2.46 Å and 4 Ca at 3.16 Å"}, "lowest_mixture_of_other_formulas": [{"formula": "CaCu2Ge2", "space_group": "I4/mmm", "share_of_atoms": 0.75, "formation_energy_eV_per_atom": -0.414, "structure_is_from": "the Materials Project"}, {"formula": "CaRu2Ge2", "space_group": "I4/mmm", "share_of_atoms": 0.25, "formation_energy_eV_per_atom": -0.56, "structure_is_from": "the Materials Project"}], "energy_above_that_mixture_meV_per_atom": 59}, "notes_on_the_results": {"notes": ["No lower state came from starting with parallel or opposed spins. The first, coarse run had moments, which died in the relaxation."]}, "run_times": {"relaxation_and_ground_state": ["The learned potential PET-MAD, first guess at the structure, which DFT may not use (10 atoms): 13 s on 4 vCPUs (AMD EPYC).", "r²SCAN single point, 10 runs: from 12 s (10 atoms, 196 k-points, light settings) to 92 s (20 atoms, 98 k-points, spin-polarised, light settings) on 4 vCPUs (AMD EPYC), summing to 5.8 min.", "r²SCAN single point (20 atoms, 128 k-points, spin-polarised, light settings): 34 s on 16 vCPUs (AMD EPYC).", "r²SCAN relaxation, 2 runs (10 atoms, 256 k-points, spin-polarised, 5 steps): 27 to 28 s each on 16 vCPUs (AMD EPYC).", "r²SCAN single point with band energies (10 atoms, 256 k-points, bands at 126 k-points): 15 s on 16 vCPUs (AMD EPYC).", "Together these used 52 vCPU-minutes."]}}